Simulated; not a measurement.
{"formula": "BaTaF7", "space_group": "Pa-3", "property": "point defect", "of": {"defect": "interstitial F"}, "method": {"name": "HSE06 supercell at one k-point, with the atoms held where r²SCAN left them after a search in PBEsol, and corrected for its size", "program": "VASP 6.6.1, with our DFT code for the band gap and the permittivities, and pydefect 0.10.1 for the correction"}, "notes": ["Charges from +1 to −1 were calculated, in a supercell of 72 atoms whose images lie 9.9 Å apart. There, at one mean-value k-point, away from Γ, VASP relaxed nine defect structures with PBEsol, and then, with r²SCAN, the best at each charge that the defect held. A relaxation stops, often at its first step in the second functional, once it is predicted to gain under 4 meV more in the first or 8 meV in the second, and that gain is counted. One that runs out of steps may have up to 50 meV left. The size correction (after Kumagai and Oba) uses a static permittivity of 10.0.", "Each charge's spin was chosen at a k-point that splits degenerate levels, and in PBEsol unless another came close there, so a higher one may be the true one. Only its likeliest places were calculated, so a lower one may have been missed. Only the nearest neighbours are listed, so longer bonds may be left out.", "The remaining notes are on the crystal's structure and ground state.", "The gap of a halide in r²SCAN is typically 25 to 35% too narrow, by our tests."], "caution": "Some of these results are doubtful; see the notes after them.", "structure": {"cell": {"a": 9.908}, "sites": [["Ba", "4a", 0, 0, 0], ["Ba", "4b", 0.5, 0.5, 0.5], ["Ta", "8c", 0.2234, 0.2234, 0.2234], ["F", "8c", 0.3358, 0.3358, 0.3358], ["F", "24d", 0.0529, 0.1178, 0.2561], ["F", "24d", 0.1008, 0.1348, 0.7747]], "relaxed_in": "r²SCAN", "starting_structure": "a calculated one from the Materials Project"}, "values": {"host_band_gap_eV": 8.06, "stable_charges": [1, 0, -1], "transition_levels": [{"charges": "+1/0", "above_valence_band_eV": 1.67, "below_conduction_band_eV": 6.39}, {"charges": "0/-1", "above_valence_band_eV": 2.29, "below_conduction_band_eV": 5.78}]}, "ground_state": {"method": "r²SCAN", "program": "our DFT code", "energy_above_hull_meV_per_atom": 0, "magnetic_order": "none"}, "notes_on_the_results": {"notes": ["VASP then ran HSE06 on three of the defect's structures and on the perfect cell, with the atoms held. Those are the states that were stable in r²SCAN or might become so, and the hybrid hasn't tested any other charge. The valence-band top is the perfect cell's highest level, moved by r²SCAN's step from its k-point to the true top, and the gap of 8.1 eV is HSE06's by our DFT code. These values leave out spin–orbit coupling, which narrows the ground state's gap by 0.06 eV.", "As the Fermi level rises through the gap, the defect's charge goes from +1 to 0, then −1. (+1/0) lies 1.67 eV above the valence-band top and 6.39 eV below the conduction-band bottom. (0/−1) lies 2.29 eV above the valence-band top and 5.78 eV below the conduction-band bottom.", "Counting from the valence-band top, the study from r²SCAN's energies, in the same gap, has (+1/0) at 1.87 eV; (0/−1) at 2.53 eV.", "At a charge of −1, it has 1 Ta at 2.00 Å, 4 F at 2.26 to 2.42 Å and 2 Ba at 2.70 to 2.77 Å. At a charge of 0, with one unpaired electron and 79% of the atoms' spin on two F, it has 3 F at 1.97 to 2.37 Å and 1 Ta at 2.20 Å, and one F atom has moved 0.9 Å away from it. At a charge of +1, it has 2 F at 1.66 to 1.78 Å.", "At a charge of +1, HSE06 leaves a force of 1.4 eV/Å, net of any in the perfect cell, on an atom, so that state might gain up to some tenths of an eV by relaxing.", "In the study in r²SCAN, the last hole at a charge of +1 is bound hardly more deeply, if at all, than one that traps itself in the perfect crystal, which gains 1.89 eV with its self-interaction avoided. So it may belong or pass to the host, and that charge may not be stable. HSE06 often makes so wide a gap too narrow, by a few tenths of an eV or, in the widest, by over 2 eV, so levels may lie further from one edge or both than is given, and one just inside the true gap may be missed.", "The remaining notes are on the crystal's structure and ground state.", "Learned potentials relaxed some other structures of this formula and put them higher, and DFT didn't calculate them, so one may still be lower."], "on_the_method": {"known_error": "This sort of defect wasn't checked systematically, but donors' levels deeper than 0.1 eV were 0.3 eV from measured ones on average, and anion vacancies' 0.5 eV."}}, "run_times": {"this_property": ["Our DFT code, r²SCAN single point (72 atoms, 3×3×3 k-mesh): 11 s on 16 vCPUs (AMD EPYC).", "Our DFT code, HSE06 single point with band energies (72 atoms, 2×2×2 k-mesh, bands at 2 k-points): 5.7 min on 32 vCPUs (AMD EPYC).", "Our DFT code, r²SCAN single point with band energies (72 atoms, 3×3×3 k-mesh, bands at 4 k-points): 15 s on 16 vCPUs (AMD EPYC).", "Our DFT code, r²SCAN DFPT Γ-point phonons, permittivity and Born charges with their ground state (72 atoms, 3×3×3 k-mesh, further k-points of its own for the field's response): 5.8 min on 16 vCPUs (AMD EPYC).", "pydefect, finite-size charge corrections, 11 runs: 2 s each on 4 vCPUs, summing to 22 s.", "Its runs, timed or not, include those on the perfect crystal, and the semilocal search for the defect's structures."]}}